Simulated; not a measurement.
{"formula": "K2PbMnBr6", "space_group": "R-3", "property": "relaxed structure and formation energy", "method": {"name": "r²SCAN+U+rVV10 (U = 1.7 eV on Mn)", "program": "dft", "known_error": "On oxides and halides with a U in our tests, it missed measured formation enthalpies by 0.03 eV per atom and volumes by 2% on average. Its competing phases and elements may have used any of our builds. Put on one zero, their energies agreed within 0.13 meV per atom in nine of ten, but about one magnetic run in fifty ended in another state."}, "notes": ["A learned potential took the relaxation's first steps, and DFT finished it. No distortion of lower symmetry was looked for, except any that an order of spins or orbitals brings, so the crystal may be unstable against one.", "The values with spin–orbit coupling rest on a further run, with no atom moved and the spins started along c. All the others leave it out. In our tests on four compounds of Pb, formation energies lay 0.12 eV per atom below measured enthalpies on average without the coupling, and 0.03 below with it.", "The hull is built from a list of measured and predicted phases of these elements, in the same method. Most of those were relaxed by a learned potential and then loosely by DFT, which in a few left the potential's cell as it was.", "The energies of the metals with a U, and of O₂, F₂ and Cl₂, each have a shift that is fitted to measured formation enthalpies.", "The formation energy is relative to bcc K, fcc Pb, Mn's fitted energy and solid Br₂.", "Our list of phases has no other structure of this formula, so none was compared.", "Its gap is called direct or indirect in the zone of the magnetic cell, which is twice as large as the crystal's primitive cell and folds its bands.", "In our tests on five chlorides and bromides, the gap in r²SCAN with a U was up to 1.5 eV too narrow.", "With spin–orbit coupling a gap in r²SCAN+U+rVV10 is usually too narrow, so it needn't be nearer the real one than the gap without.", "r²SCAN+U+rVV10 can choose the wrong magnetic order, or give one to a crystal that really has none."], "values": {"formation_energy_eV_per_atom": -1.462, "energy_above_hull_meV_per_atom": 45, "band_gap_eV": 3.42, "gap_is_direct": false, "least_direct_gap_eV": 3.45, "density_g_per_cm3": 4.12, "volume_Å3_per_atom": 33.03, "magnetic_order": "antiferromagnetic", "kind_of_order_is_decided_in_this_method": true, "net_moment_μB_per_formula_unit": 0.0, "formation_energy_with_spin_orbit_eV_per_atom": -1.432, "band_gap_with_spin_orbit_eV": 2.89, "dimensions_of_bonding": 3, "is_polar": false, "nearest_neighbours_Å": {"Mn–Br": 2.69, "Pb–Br": 3.0, "K–Br": 3.24}, "neighbours": {"K": "6 Br (3 at 3.24 and 3 at 3.48 Å)", "Pb": "6 Br at 3.00 Å [PbBr₆ octahedron, angles 85 to 95°]", "Mn": "6 Br at 2.69 Å [MnBr₆ octahedron]", "Br": "1 Mn at 2.69 Å, 1 Pb at 3.00 Å and 2 K at 3.24 and 3.48 Å"}, "lowest_mixture_of_other_formulas": [{"formula": "KMnBr3", "space_group": "Pnma", "share_of_atoms": 0.417, "formation_energy_eV_per_atom": -1.572, "structure_is_from": "the Materials Project"}, {"formula": "KPb2Br5", "space_group": "P2_1/c", "share_of_atoms": 0.4, "formation_energy_eV_per_atom": -1.308, "structure_is_from": "the Materials Project"}, {"formula": "K4MnBr6", "space_group": "R-3c", "share_of_atoms": 0.183, "formation_energy_eV_per_atom": -1.795, "structure_is_from": "the Materials Project"}], "energy_above_that_mixture_meV_per_atom": 45}, "structure": {"cell": {"a": 7.867, "c": 18.488}, "sites": [["K", "6c", 0, 0, 0.2729], ["Pb", "3a", 0, 0, 0], ["Mn", "3b", 0, 0, 0.5], ["Br", "18f", 0.026, 0.4196, 0.2485]], "relaxed_in": "r²SCAN+U+rVV10 (U = 1.7 eV on Mn)", "before_relaxation": {"source": "a calculated one from the Alexandria database", "space_group": "R-3", "cell": {"a": 7.937, "c": 18.971}, "sites": [["K", "6c", 0, 0, 0.2754], ["Pb", "3a", 0, 0, 0], ["Mn", "3b", 0, 0, 0.5], ["Br", "18f", 0.0273, 0.4246, 0.2477]]}}, "notes_on_the_results": {"notes": ["Through its 6 Br, Pb shares corners with 6 Mn. Through its 6 Br, Mn shares corners with 6 Pb. That count leaves out K.", "Occupations of the d shells' natural orbitals, out of 1 for each spin, with U = 1.7 eV on Mn: Mn, majority 1.00 × 3, 0.99 × 2 and minority 0.10 × 2, 0.02 × 3."]}, "run_times": {"relaxation_and_ground_state": ["The learned potential PET-OMat, first guess at the structure, which DFT may not use (10 atoms): 7 s on 4 vCPUs (Intel Xeon).", "r²SCAN+U+rVV10 single point, 4 runs (10 atoms, spin-polarised): from 8 s (3×3×3 k-mesh, light settings) to 14 s (4×4×4 k-mesh, light settings) on 4 vCPUs (Intel Xeon), summing to 42 s.", "r²SCAN+U+rVV10 single point, 6 runs (spin-polarised): from 7 s (10 atoms, 5×5×5 k-mesh) to 50 s (20 atoms, 32 k-points, light settings) on 16 vCPUs, summing to 1.7 min.", "r²SCAN+U+rVV10 relaxation (10 atoms, 3×3×3 k-mesh, spin-polarised, 4 steps): 6 s on 16 vCPUs (AMD EPYC).", "r²SCAN+U+rVV10 single point with band energies, 3 runs (20 atoms, spin-polarised): from 48 s (64 k-points, bands at 37 k-points) to 62 s (12 k-points, bands at 9 k-points) on 16 vCPUs (Intel Xeon), summing to 2.8 min.", "r²SCAN+U+rVV10+SOC single point with band energies, 2 runs (20 atoms, 12 k-points): 19 s (bands at 9 k-points) and 46 s (with a search for the band edges over many further k-points) on 16 vCPUs.", "Together these used 94 vCPU-minutes."]}}